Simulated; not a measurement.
{"formula": "Na3Li2I3Br2", "space_group": "I4/mmm", "property": "effective masses", "method": {"name": "r²SCAN+rVV10 without spin–orbit coupling or phonons, as the bare bands' conductivity masses, averaged over each edge's carriers at 300 K", "program": "The DFT code and BoltzTraP2 26.3.1", "known_error": "In our tests against HSE06 with spin–orbit coupling, r²SCAN's mean masses were 8% off for the electrons of 12 semiconductors and 13% off for the holes of nine, which were mostly too light."}, "notes": ["A carrier's mass is the harmonic mean over directions.", "The distance to the next band is the least at one k-point, among the states within 0.1 eV of the edge.", "Spin–orbit coupling on its heavy atoms can change the masses markedly.", "Spin–orbit coupling splits a degenerate valence top, and can make the holes' density-of-states mass lighter.", "Values are capped at 50 mₑ. A heavier mass is only rough, and the interpolation's noise can make it far too light.", "The remaining notes are on the crystal's structure and ground state.", "The gap of a halide in r²SCAN+rVV10 is typically 25 to 35% too narrow, by our tests.", "With spin–orbit coupling a gap in r²SCAN+rVV10 is usually too narrow, so it needn't be nearer the real one than the gap without."], "values": {"electron_mass_mₑ": 0.33, "electron_density_of_states_mass_mₑ": 0.32, "effective_density_of_conduction_states_at_300_K_per_cm3": 4.6e+18, "conduction_bottom_at": "Γ", "distance_to_the_next_conduction_band_eV": 0.55, "hole_mass_mₑ": 2.1, "hole_masses_by_direction_mₑ": {"in the ab plane": 1.4, "along c": "over 50"}, "hole_density_of_states_mass_mₑ": 7.3, "effective_density_of_valence_states_at_300_K_per_cm3": 4.9e+20, "valence_top_at": "Γ", "distance_to_the_next_valence_band_eV": 0.0}, "structure": {"cell": {"a": 4.538, "c": 28.734}, "sites": [["Na", "2a", 0, 0, 0], ["Na", "4e", 0, 0, 0.392], ["Li", "4d", 0, 0.5, 0.25], ["I", "2b", 0, 0, 0.5], ["I", "4e", 0, 0, 0.1137], ["Br", "4e", 0, 0, 0.2884]], "relaxed_in": "r²SCAN+rVV10", "starting_structure": "a calculated one from the Alexandria database"}, "ground_state": {"method": "r²SCAN+rVV10", "program": "dft", "energy_above_hull_meV_per_atom": 37, "magnetic_order": "none"}, "notes_on_the_results": {"notes": ["Holes, whose edge lies at Γ: 1.38 mₑ in the ab plane and 100 along c, with a harmonic mean of 2.06. Their density-of-states mass, with all bands and valleys, is 7.30 mₑ. Two bands meet at the edge, to within 5 meV."]}, "run_times": {"this_property": ["r²SCAN+rVV10 single point with band energies, 2 runs (10 atoms, 49 k-points): 7 s (bands at 1 k-point) and 13 s (bands at 30 k-points) on 4 vCPUs (Intel Xeon).", "r²SCAN+rVV10 single point with band energies, 4 runs (10 atoms, 49 k-points): from 15 s (bands at 247 k-points) to 25 s (bands at 120 k-points) on 16 vCPUs (Intel Xeon), summing to 81 s.", "BoltzTraP2, band interpolation and Boltzmann transport (10 atoms, 8 bands, 373 irreducible k-points): 6 s on 4 vCPUs (AMD EPYC).", "Together these used 23 vCPU-minutes."]}}